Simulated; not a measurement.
{"formula": "La2Rh2Ir3B4", "space_group": "Fmmm", "property": "orbital make-up of the electronic states", "method": {"name": "r²SCAN, with Löwdin's projections of the states", "program": "our DFT code", "known_error": "In our tests on 61 crystals, our DFT code and VASP agreed within 0.05 eV on a centre and 1 point on a share nine times in ten, but another choice of orbitals often changes a share by 10 to 60% of itself, and typically moves a centre by 0.1 eV, or by 0.3 for an early metal's d and 0.7 for a metal's p."}, "notes": ["Our DFT code projects the states on free atoms' orbitals, made orthogonal by Löwdin's method, and our own script averages over energy, so counts and shares are approximate.", "A shell's centre is the mean energy of the middle 80% of its filled states, over all its element's atoms, and its marks are the means around their 10% and 90% points. Its count includes its share of the bonds, so a formally empty shell has one too.", "Energies are from the Fermi level, and states are counted down to −12 eV, or −17 for La 5d and B 2p. A shell may have gaps between its marks, so its centre is a mean and needn't be a level. Weight in a distant band can pull a mark far out, and the centre too.", "Densities of states are of both spins, and are converged to about 5%, except beside narrow peaks and in dips. Those at the Fermi level are averaged over about 0.1 eV, so beside a steep edge they take in its tail.", "The rest of the states lies in shells that aren't named, such as most elements' outer s, or in no orbital, as between the atoms. Most metals' empty p shells aren't projected on, so their neighbours' counts and shares take in part of that weight.", "The d shell of La is wide enough to take in part of the neighbours' states, so its weight in the filled states and at the Fermi level can be too high.", "The f shell of La is empty in the free atom, so its count is mixed in from other states, and its weight in the filled states and at the Fermi level depends much on the projection.", "These states are calculated without spin–orbit coupling, which would split Ir 5d."], "values": {"filled_shells": {"La 5d": {"electrons_per_atom": 2.0, "centre_eV": -3.51, "lower_mark_eV": -8.0, "upper_mark_eV": -0.7}, "La 4f": {"electrons_per_atom": 0.2, "centre_eV": -2.6, "lower_mark_eV": -5.8, "upper_mark_eV": -0.4}, "Rh 4d": {"electrons_per_atom": 8.1, "centre_eV": -3.45, "lower_mark_eV": -6.4, "upper_mark_eV": -1.7}, "Ir 5d": {"electrons_per_atom": 7.8, "centre_eV": -4.18, "lower_mark_eV": -7.2, "upper_mark_eV": -2.0}, "B 2p": {"electrons_per_atom": 2.4, "centre_eV": -4.6, "lower_mark_eV": -7.2, "upper_mark_eV": -1.5}}, "states_at_the_fermi_level_per_eV_per_atom": 0.33, "mean_states_per_eV_per_atom_in_ranges_from_the_fermi_level": {"−1.5 to 0 eV": 0.27, "−0.3 to 0 eV": 0.23, "0 to 0.3 eV": 0.37, "0 to 1.5 eV": 0.57}, "shares_at_the_fermi_level_percent": {"La 5d": 32, "Ir 5d": 21, "B 2p": 16, "Rh 4d": 16, "La 4f": 6, "the rest": 8}, "states_at_the_fermi_level_per_eV_per_atom_of_its_element": {"La 5d": 0.58, "La 4f": 0.11, "Rh 4d": 0.28, "Ir 5d": 0.26, "B 2p": 0.15}}, "structure": {"cell": {"a": 5.523, "b": 10.11, "c": 11.336}, "sites": [["La", "8i", 0, 0, 0.3583], ["Rh", "8e", 0.25, 0.25, 0], ["Ir", "4a", 0, 0, 0], ["Ir", "8f", 0.25, 0.25, 0.25], ["B", "16m", 0, 0.1602, 0.131]], "relaxed_in": "r²SCAN", "starting_structure": "a calculated one from the Open Quantum Materials Database"}, "ground_state": {"method": "r²SCAN", "program": "our DFT code", "energy_above_hull_meV_per_atom": 0, "magnetic_order": "none"}, "notes_on_the_results": {"notes": ["Within 1.5 eV of the Fermi level the density of states, per eV and atom and averaged over about 0.1 eV, is highest (0.81) at the upper end of that range. Within 1.5 eV of the Fermi level it is lowest (0.11) at −0.50 eV."]}, "run_times": {"this_property": ["Our DFT code, r²SCAN single point with density of states (11 atoms, 8×8×8 k-mesh, 15×15×15 k-mesh for the density of states): 38 s on 16 vCPUs (AMD EPYC)."]}}